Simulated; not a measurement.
{"formula": "TlAg2Np3S8", "space_group": "R3m", "property": "magnetic ground state among collinear orders", "method": {"name": "r²SCAN+rVV10", "program": "dft", "known_error": "On compounds of Ce, Yb and the actinides in our tests, it told rightly whether a magnet has a net moment or is an antiferromagnet in 29 of 41, and gave moments to 30 of 43 that have no magnetic order."}, "notes": ["The moments are spins alone, and a site's is that within a sphere whose radius is about 0.4 of its atom's shortest bond.", "A label such as S1 counts that element's sites, in the structure's order.", "The values with spin–orbit coupling rest on a further run, with no atom moved and the spins started along c. All the others leave it out. A small change in an actinide's spin doesn't show that the coupling matters little.", "The polarisation is averaged over about 0.1 eV.", "A partly filled 5f shell has several states in r²SCAN, and a calculation can end in one that is up to 0.1 eV per atom above the lowest, with another gap and another ranking of the magnetic orders.", "The moments on neptunium are the spins alone, without the orbital moment, which opposes the spin and is usually as large or larger. The real moments on neptunium, and their order, may be quite different, or they may vanish.", "r²SCAN+rVV10 can give a metal moments that are too large, or that the real one lacks, and can choose the wrong order."], "caution": "Some of these results are doubtful; see the notes after them.", "values": {"magnetic_order": "ferromagnetic", "kind_of_order_is_decided_in_this_method": false, "net_moment_μB_per_formula_unit": 9.19, "magnetisation_T": 0.31, "site_moments_μB": {"Np": 2.98, "S1": -0.07, "S2": -0.08, "S3": -0.06, "S4": -0.08}, "spin_polarisation_at_fermi_level_percent": 38, "with_spin_orbit": {"sizes_of_spin_moments_μB": {"Np": 2.8}, "net_spin_moment_μB_per_formula_unit": 8.62}, "without_it_on_the_same_k_points": {"sizes_of_spin_moments_μB": {"Np": 2.98}, "net_spin_moment_μB_per_formula_unit": 9.13}, "list_of_orders_from_another_structure_or_filling": [{"order": "spins opposed in 2/3 of the Np–Np pairs at 4.06 Å, none at 4.13 Å and 2/3 at 6.40 Å", "energy_meV_per_magnetic_atom": -113}, {"order": "spins opposed in 2/3 of the Np–Np pairs at 4.06 Å, none at 4.13 Å and 1/3 at 6.40 Å", "energy_meV_per_magnetic_atom": -112}, {"order": "spins opposed in none of the Np–Np pairs at 4.06 Å, 2/3 at 4.13 Å and 1/3 at 6.40 Å", "energy_meV_per_magnetic_atom": -111}, {"order": "spins opposed in 2/3 of the Np–Np pairs at 4.06 Å, 2/3 at 4.13 Å and 1/3 at 6.40 Å", "energy_meV_per_magnetic_atom": -102}, {"order": "parallel spins", "energy_meV_per_magnetic_atom": 0}]}, "structure": {"cell": {"a": 8.233, "c": 17.711}, "sites": [["Tl", "3a", 0, 0, 0], ["Ag", "3a", 0, 0, 0.1725], ["Ag", "3a", 0, 0, 0.5425], ["Np", "9b", 0.1682, 0.8318, 0.391], ["S", "3a", 0, 0, 0.3147], ["S", "3a", 0, 0, 0.8035], ["S", "9b", 0.1468, 0.8532, 0.6373], ["S", "9b", 0.1713, 0.8287, 0.13]], "relaxed_in": "r²SCAN+rVV10", "starting_structure": "a calculated one from the Alexandria database"}, "ground_state": {"method": "r²SCAN+rVV10", "program": "dft", "energy_above_hull_meV_per_atom": 97}, "notes_on_the_results": {"notes": ["By their coarse meshes of k-points, the list's energies can be several meV off.", "The magnetic order is undecided, since an order that lay near or below parallel spins in rougher runs has no final run on this structure. The values are for the lowest that has one.", "This is the lowest state found from nine collinear starts. The list's distances and energies, per Np, are from rougher runs with fewer k-points, on the structure to which parallel spins first relaxed. With the two compared states relaxed and with the full k-points, the best other state lies 8.5 meV per Np higher. The list leaves out further states, from −97 up.", "Parallel spins gain 101 meV per Np by a distortion that changes the crystal's symmetry, to which an opposed order led. Much of that gain may come from another filling of the f orbitals, and not from the atoms' moves.", "A distortion to a lower symmetry shifts atoms by up to 0.01 Å, which is averaged out in the structure that is given.", "Another order, which lay 2.6 meV per Np above parallel spins in the rougher runs, has no final run on this state's structure. So their lead may be smaller.", "The list is from before parallel spins gained 101 meV per Np, so its differences hold much of that gain, and aren't couplings of the spins.", "It isn't a half-metal: the majority spin has a gap of 0.07 eV, but the Fermi level lies 0.24 eV below it. r²SCAN puts the filled 5f levels of neptunium too high and the empty ones too low, which can close a gap, and then makes its magnetic order and spin polarisation unreliable."]}}